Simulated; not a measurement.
{"formula": "K3La2CeSe6", "space_group": "C2/m", "property": "electric field gradients and quadrupole couplings", "method": {"name": "r²SCAN+rVV10", "program": "dft", "known_error": "In our tests on 74 crystals, none a known magnet or with a U, 83 quadrupole couplings lay typically 10% from the measured ones, but small ones can be far off, and in four salts with nearly degenerate d orbitals Fe's Mössbauer splittings were mostly 1.6 to 3 times too large."}, "notes": ["The gradients are for atoms at rest. Vzz is the tensor's principal value of largest size. A coupling is the size of eQVzz/h, for the isotope's tabulated quadrupole moment Q (Stone, IAEA, INDC(NDS)-0833, 2021). A site's number counts its element's sites in the structure's order.", "Spin–orbit coupling is left out, which can move the gradients at and beside Ce. In our tests it moved some heavy elements' by next to nothing, and Bi's in Bi₂Se₃ by over half.", "The gradients are those of the magnetic state, whose order, uneven filling of the orbitals or slight distortion can give a site a gradient or an asymmetry that the structure's symmetry forbids. Where it makes a site's atoms differ, the largest is given. An NQR line leaves out the hyperfine field of that order, which would split it.", "The remaining notes are on the crystal's structure and ground state.", "r²SCAN leaves the 4f electron of trivalent Ce at the Fermi level, which can make an insulator a metal. A partly filled 4f shell has several states in r²SCAN, and a calculation can end in one that is up to 0.1 eV per atom above the lowest.", "r²SCAN+rVV10 can choose the wrong magnetic order, or give one to a crystal that really has none."], "caution": "The crystal's structure or ground state is in some doubt; see the notes after the results.", "structure": {"cell": {"a": 7.62, "b": 13.2, "c": 7.953, "beta": 108.63}, "sites": [["K", "2a", 0, 0, 0], ["K", "4g", 0, 0.3332, 0], ["La", "4h", 0, 0.1666, 0.5], ["Ce", "2d", 0, 0.5, 0.5], ["Se", "4i", 0.2409, 0, 0.715], ["Se", "8j", 0.2371, 0.3346, 0.715]], "relaxed_in": "r²SCAN+rVV10", "starting_structure": "a calculated one from the Alexandria database"}, "values": {"sites": {"K1": {"Vzz_1e21_V_per_m2": -0.93, "asymmetry": 0.06, "isotope": "39K", "quadrupole_coupling_size_MHz": 1.36, "highest_NQR_line_MHz": 0.679}, "K2": {"Vzz_1e21_V_per_m2": -0.92, "asymmetry": 0.02, "isotope": "39K", "quadrupole_coupling_size_MHz": 1.34, "highest_NQR_line_MHz": 0.672}, "La": {"Vzz_1e21_V_per_m2": 4.14, "asymmetry": 0.0, "Vzz_axis": "at 58° to its shortest bond (to Se)", "isotope": "139La", "quadrupole_coupling_size_MHz": 20.6, "highest_NQR_line_MHz": 4.42}, "Ce": {"Vzz_1e21_V_per_m2": null}, "Se1": {"Vzz_1e21_V_per_m2": 0.59, "asymmetry": 0.26}, "Se2": {"Vzz_1e21_V_per_m2": 0.61, "asymmetry": 0.27}}}, "ground_state": {"method": "r²SCAN+rVV10", "program": "dft", "energy_above_hull_meV_per_atom": 0, "magnetic_order": "ferromagnetic", "kind_of_order_is_decided_in_this_method": false}, "notes_on_the_results": {"notes": ["In 10²¹ V/m², Vzz comes out as +3.03 (asymmetry 0.01) at Ce. That isn't given as a value, since the f shell may be partly filled, and this calculation can't be relied on for which of its orbitals are filled.", "The remaining notes are on the crystal's structure and ground state.", "The magnetic order is undecided, since the lowest states are too close to rank with confidence. The spins lie 7.6 Å or more apart and hardly couple, so they would be paramagnetic at all but the lowest temperatures.", "Beside the open 4f shell of trivalent Ce, the gap in r²SCAN+rVV10 usually opens at the 4f levels, and one of this size was typically a third of HSE06's in our tests."]}, "run_times": {"this_property": ["r²SCAN+rVV10 single point with electric field gradients (12 atoms, 108 k-points, spin-polarised): 19 s on 16 vCPUs (AMD EPYC)."]}}